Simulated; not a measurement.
{"formula": "Y11In6Si4", "space_group": "I4/mmm", "property": "orbital make-up of the electronic states", "method": {"name": "r²SCAN, with Löwdin's projections of the states", "program": "our DFT code", "known_error": "In our tests on 61 crystals, our DFT code and VASP agreed within 0.05 eV on a centre and 1 point on a share nine times in ten, but another choice of orbitals often changes a share by 10 to 60% of itself, and typically moves a centre by 0.1 eV, or by 0.3 for an early metal's d and 0.7 for a metal's p."}, "notes": ["Our DFT code projects the states on free atoms' orbitals, made orthogonal by Löwdin's method, and our own script averages over energy, so counts and shares are approximate.", "A shell's centre is the mean energy of the middle 80% of its filled states, over all its element's atoms, and its marks are the means around their 10% and 90% points. Its count includes its share of the bonds, so a formally empty shell has one too.", "Energies are from the Fermi level, and states are counted down to −17 eV. A shell may have gaps between its marks, so its centre is a mean and needn't be a level. Weight in a distant band can pull a mark far out, and the centre too.", "Densities of states are of both spins, and are converged to about 5%, except beside narrow peaks and in dips. Those at the Fermi level are averaged over about 0.1 eV, so beside a steep edge they take in its tail.", "The rest of the states lies in shells that aren't named, such as most elements' outer s, or in no orbital, as between the atoms. Most metals' empty p shells aren't projected on, so their neighbours' counts and shares take in part of that weight.", "The d shell of Y is wide enough to take in part of the neighbours' states, so its weight in the filled states and at the Fermi level can be too high.", "These states are calculated without spin–orbit coupling, which would split In 5p."], "structure": {"cell": {"a": 11.475, "c": 16.265}, "sites": [["Y", "4e", 0, 0, 0.3317], ["Y", "8h", 0.1679, 0.1679, 0], ["Y", "16n", 0, 0.2506, 0.1868], ["Y", "16n", 0, 0.3465, 0.3992], ["In", "8h", 0.3717, 0.3717, 0], ["In", "16m", 0.2063, 0.2063, 0.3294], ["Si", "4d", 0, 0.5, 0.25], ["Si", "4e", 0, 0, 0.1227], ["Si", "8i", 0.3468, 0, 0]], "relaxed_in": "r²SCAN", "starting_structure": "a calculated one from the Materials Project"}, "values": {"filled_shells": {"Y 4d": {"electrons_per_atom": 2.0, "centre_eV": -1.73, "lower_mark_eV": -5.7, "upper_mark_eV": -0.3}, "In 5s": {"electrons_per_atom": 1.1, "centre_eV": -5.5, "lower_mark_eV": -7.5, "upper_mark_eV": -2.3}, "In 5p": {"electrons_per_atom": 2.4, "centre_eV": -1.89, "lower_mark_eV": -5.6, "upper_mark_eV": -0.3}, "Si 3p": {"electrons_per_atom": 3.2, "centre_eV": -1.9, "lower_mark_eV": -3.2, "upper_mark_eV": -0.8}}, "states_at_the_fermi_level_per_eV_per_atom": 0.44, "mean_states_per_eV_per_atom_in_ranges_from_the_fermi_level": {"−1.5 to 0 eV": 0.78, "−0.3 to 0 eV": 0.64, "0 to 0.3 eV": 0.38, "0 to 1.5 eV": 0.57}, "shares_at_the_fermi_level_percent": {"Y 4d": 61, "In 5p": 28, "Si 3p": 6, "In 5s": 1, "the rest": 4}, "states_at_the_fermi_level_per_eV_per_atom_of_its_element": {"Y 4d": 0.51, "In 5s": 0.023, "In 5p": 0.43, "Si 3p": 0.14}}, "ground_state": {"method": "r²SCAN", "program": "our DFT code", "energy_above_hull_meV_per_atom": 0, "magnetic_order": "none"}, "notes_on_the_results": {"notes": ["Within 1.5 eV of the Fermi level the density of states, per eV and atom and averaged over about 0.1 eV, is highest (1.07) at −0.95 eV. It stays above half of that from −2.28 to −0.03 eV, which reaches beyond those 1.5 eV. Within 1.5 eV of the Fermi level it is lowest (0.37) at +0.10 eV."]}, "run_times": {"this_property": ["Our DFT code, r²SCAN single point with density of states (42 atoms, 5×5×5 k-mesh, 8×8×8 k-mesh for the density of states): 4.0 min on 16 vCPUs (AMD EPYC)."]}}